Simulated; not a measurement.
{"formula": "Ge3Te2Se", "space_group": "P-3m1", "property": "electric field gradients and quadrupole couplings", "method": {"name": "r²SCAN+rVV10", "program": "dft", "known_error": "In our tests on 74 crystals, 83 quadrupole couplings of various elements lay typically 10% from the measured ones, and within 25% four times in five, though small ones can be far off."}, "notes": ["The gradients are for atoms at rest. Vzz is the tensor's principal value of largest size. A coupling is the size of eQVzz/h, for the isotope's tabulated quadrupole moment Q (Stone, IAEA, INDC(NDS)-0833, 2021). A site's number counts its element's sites in the structure's order.", "Spin–orbit coupling is left out, which can move the gradients at and beside Te. In our tests it moved some heavy elements' by next to nothing, and Bi's in Bi₂Se₃ by over half.", "The remaining notes are on the crystal's structure and ground state.", "With spin–orbit coupling a gap in r²SCAN+rVV10 is usually too narrow, so it needn't be nearer the real one than the gap without."], "caution": "The crystal's structure or ground state is in some doubt; see the notes after the results.", "values": {"sites": {"Ge1": {"Vzz_1e21_V_per_m2": -0.32, "asymmetry": 0.0, "Vzz_axis": "along c", "isotope": "73Ge", "quadrupole_coupling_size_MHz": 1.52, "highest_NQR_line_MHz": 0.254}, "Ge2": {"Vzz_1e21_V_per_m2": -0.52, "asymmetry": 0.0, "Vzz_axis": "along c", "isotope": "73Ge", "quadrupole_coupling_size_MHz": 2.48, "highest_NQR_line_MHz": 0.414}, "Te": {"Vzz_1e21_V_per_m2": 2.59, "asymmetry": 0.0}, "Se": {"Vzz_1e21_V_per_m2": -5.5, "asymmetry": 0.0}}}, "structure": {"cell": {"a": 4.118, "c": 10.044}, "sites": [["Ge", "1a", 0, 0, 0], ["Ge", "2d", "1/3", "2/3", 0.3473], ["Te", "2d", "1/3", "2/3", 0.8261], ["Se", "1b", 0, 0, 0.5]], "relaxed_in": "r²SCAN+rVV10", "starting_structure": "a calculated one from the Materials Project"}, "ground_state": {"method": "r²SCAN+rVV10", "program": "dft", "energy_above_hull_meV_per_atom": 64, "magnetic_order": "none"}, "notes_on_the_results": {"notes": ["By Löwdin's projections, Ge1's p orbital along the axis of Vzz holds 0.74 electrons, and the two across it 0.73 each on average; Ge2's p orbital along the axis of Vzz holds 0.70 electrons, and the two across it 0.69 each on average. These counts move charge from anions to cations, so they compare only between sites with like neighbours, and to about 0.03 electron. In our tests an imbalance of under 0.2 electron followed the gradient poorly.", "The remaining notes are on the crystal's structure and ground state.", "Another structure of this formula, one from OQMD in space group P3m1, lies 19 meV per atom below the crystal.", "In r²SCAN+rVV10, a gap as narrow as this crystal's is often half the real one, or less."]}, "run_times": {"this_property": ["r²SCAN+rVV10 single point with electric field gradients (6 atoms, 243 k-points): 9 s on 4 vCPUs (AMD EPYC).", "r²SCAN+rVV10 single point (6 atoms, 243 k-points): 10 s on 4 vCPUs (AMD EPYC).", "Together these used 76 vCPU-seconds."]}}